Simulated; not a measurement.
{"formula": "Pd6TeSe", "space_group": "Amm2", "property": "orbital make-up of the electronic states", "method": {"name": "r²SCAN, with Löwdin's projections of the states", "program": "our DFT code", "known_error": "In our tests on 61 crystals, our DFT code and VASP agreed within 0.05 eV on a centre and 1 point on a share nine times in ten, but another choice of orbitals often changes a share by 10 to 60% of itself, and typically moves a centre by 0.1 eV, or by 0.3 for an early metal's d and 0.7 for a metal's p."}, "notes": ["Our DFT code projects the states on free atoms' orbitals, made orthogonal by Löwdin's method, and our own script averages over energy, so counts and shares are approximate.", "A shell's centre is the mean energy of the middle 80% of its filled states, over all its element's atoms, and its marks are the means around their 10% and 90% points. Its count includes its share of the bonds, so a formally empty shell has one too.", "Energies are from the Fermi level, and states are counted down to −12 eV, or −17 for Te 5s, Te 5p and Se 4p. A shell may have gaps between its marks, so its centre is a mean and needn't be a level. Weight in a distant band can pull a mark far out, and the centre too.", "Densities of states are of both spins, and are converged to about 5%, except beside narrow peaks and in dips. Those at the Fermi level are averaged over about 0.1 eV, so beside a steep edge they take in its tail.", "The rest of the states lies in shells that aren't named, such as most elements' outer s, or in no orbital, as between the atoms. Most metals' empty p shells aren't projected on, so their neighbours' counts and shares take in part of that weight.", "These states are calculated without spin–orbit coupling, which would split Se 4p and Te 5p."], "structure": {"cell": {"a": 4.03, "b": 7.229, "c": 9.07}, "sites": [["Pd", "2a", 0, 0, 0], ["Pd", "2b", 0.5, 0, 0.2123], ["Pd", "4d", 0, 0.2048, 0.7195], ["Pd", "4e", 0.5, 0.2197, 0.4909], ["Te", "2a", 0, 0, 0.4078], ["Se", "2b", 0.5, 0, 0.8142]], "relaxed_in": "r²SCAN", "starting_structure": "a calculated one from the Alexandria database"}, "values": {"filled_shells": {"Pd 4d": {"electrons_per_atom": 9.3, "centre_eV": -2.67, "lower_mark_eV": -4.8, "upper_mark_eV": -1.0}, "Te 5s": {"electrons_per_atom": 1.7, "centre_eV": -12.72, "lower_mark_eV": -13.4, "upper_mark_eV": -4.6}, "Te 5p": {"electrons_per_atom": 3.9, "centre_eV": -5.29, "lower_mark_eV": -6.9, "upper_mark_eV": -1.1}, "Se 4p": {"electrons_per_atom": 4.2, "centre_eV": -5.22, "lower_mark_eV": -6.8, "upper_mark_eV": -0.9}}, "states_at_the_fermi_level_per_eV_per_atom": 0.46, "mean_states_per_eV_per_atom_in_ranges_from_the_fermi_level": {"−1.5 to 0 eV": 1.19, "−0.3 to 0 eV": 0.57, "0 to 0.3 eV": 0.45, "0 to 1.5 eV": 0.38}, "shares_at_the_fermi_level_percent": {"Pd 4d": 61, "Se 4p": 15, "Te 5p": 11, "Te 5s": 2, "the rest": 11}, "states_at_the_fermi_level_per_eV_per_atom_of_its_element": {"Pd 4d": 0.37, "Te 5s": 0.067, "Te 5p": 0.42, "Se 4p": 0.53}}, "ground_state": {"method": "r²SCAN", "program": "our DFT code", "energy_above_hull_meV_per_atom": 65, "magnetic_order": "none"}, "notes_on_the_results": {"notes": ["Within 1.5 eV of the Fermi level the density of states, per eV and atom and averaged over about 0.1 eV, is highest (2.07) at −1.40 eV. Within 1.5 eV of the Fermi level it is lowest (0.21) at +1.40 eV."]}, "run_times": {"this_property": ["Our DFT code, r²SCAN single point with density of states (8 atoms, 441 k-points, 2,304-point k-mesh for the density of states): 40 s on 16 vCPUs (AMD EPYC)."]}}